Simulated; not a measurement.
{"formula": "Cs2YPaSe4", "space_group": "P2/m", "property": "band gap", "method": {"name": "HSE06, without phonons or spin–orbit coupling", "program": "dft", "known_error": "In our tests HSE06 left no gap in two magnets that are measured to have one of about 1 eV or more."}, "notes": ["The calculation keeps the crystal's symmetry, so it could miss a gap that needs orbitals or charges to order, or atoms to pair.", "The remaining notes are on the crystal's structure and ground state.", "Few compounds of Pa have been made, so a missing competing phase is likelier than usual.", "A partly filled 5f shell has several states in r²SCAN, and a calculation can end in one that is up to 0.1 eV per atom above the lowest, with another gap and another ranking of the magnetic orders.", "r²SCAN puts the filled 5f levels of protactinium too high and the empty ones too low, which can close a gap.", "r²SCAN+rVV10 can give a metal moments that are too large, or that the real one lacks, and can choose the wrong order."], "caution": "The crystal's structure or ground state is in some doubt; see the notes after the results.", "values": {"band_gap_eV": 0.0}, "structure": {"cell": {"a": 7.363, "b": 4.218, "c": 8.705, "beta": 106.18}, "sites": [["Cs", "1a", 0, 0, 0], ["Cs", "1e", 0.5, 0.5, 0], ["Y", "1f", 0, 0.5, 0.5], ["Pa", "1g", 0.5, 0, 0.5], ["Se", "2m", 0.2264, 0, 0.6885], ["Se", "2n", 0.2652, 0.5, 0.3086]], "relaxed_in": "r²SCAN+rVV10", "starting_structure": "a calculated one from the Alexandria database"}, "ground_state": {"method": "r²SCAN+rVV10", "program": "dft", "energy_above_hull_meV_per_atom": 16, "band_gap_eV": 0.0, "band_gap_with_spin_orbit_eV": 0.0, "magnetic_order": "antiferromagnetic"}, "notes_on_the_results": {"notes": ["The remaining notes are on the crystal's structure and ground state.", "The ground state's moments on protactinium are the spins alone, without the orbital moments that spin–orbit coupling brings. The real moments on protactinium, and their order, may be quite different, or they may vanish."]}, "run_times": {"this_property": ["HSE06 single point with band energies, 2 runs (16 atoms, 32 k-points, bands at 6 k-points, spin-polarised): 18 to 24 min each on 32 vCPUs (Intel Xeon).", "PBEsol+U single point, 3 runs (16 atoms, 6 k-points, spin-polarised): 13 to 54 s each on 4 vCPUs, summing to 1.9 min.", "PBEsol+U search for the lowest filling of the orbitals (16 atoms, 6 k-points, spin-polarised, light settings): 2.2 min on 4 vCPUs (Intel Xeon).", "Together these used 23 vCPU-hours."]}}